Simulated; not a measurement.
{"formula": "LaNi2Ga3", "space_group": "Cmcm", "property": "Bader charges", "method": {"name": "r²SCAN, with Bader's analysis of the density", "program": "our DFT code", "known_error": "In our tests on over 100 crystals, our DFT code's and VASP's mean charges of an element differed by 0.01 e in the median, and by about 0.3 e at most, in perchlorates, where our DFT code's match a calculation with all the electrons."}, "notes": ["Sites are numbered by element in the order of the structure's list, and are given only where an element's atoms differ by 0.05 e or more.", "A Bader charge is not an oxidation state: in a salt it's usually smaller, and in an alloy it also counts how the atoms share the space.", "Our own script averages the atoms' charges, and gives any maximum of the density on a bond between two like atoms of a non-metal or metalloid to those atoms.", "Electrons between the atoms, as in an electride, count as an atom's unless the density has a maximum there."], "caution": "The crystal's structure or ground state is in some doubt; see the notes after the results.", "structure": {"cell": {"a": 10.028, "b": 7.786, "c": 5.113}, "sites": [["La", "4c", 0, 0.158, 0.25], ["Ni", "8e", 0.2972, 0, 0], ["Ga", "4c", 0, 0.564, 0.25], ["Ga", "8g", 0.1929, 0.7801, 0.25]], "relaxed_in": "r²SCAN", "starting_structure": "a calculated one from the Alexandria database"}, "values": {"mean_charges_e": {"La": 1.37, "Ni": -0.48, "Ga": -0.13}, "charges_of_unlike_sites_e": {"Ga1": -0.05, "Ga2": -0.18}, "mean_basin_volumes_Å3": {"La": 22.6, "Ni": 14.2, "Ga": 16.3}}, "ground_state": {"method": "r²SCAN", "program": "our DFT code", "energy_above_hull_meV_per_atom": 0, "magnetic_order": "none"}, "notes_on_the_results": {"notes": ["The remaining notes are on the crystal's structure and ground state.", "Learned potentials relaxed some other structures of this formula and put them higher, and DFT didn't calculate them, so one may still be lower."]}, "run_times": {"this_property": ["Our DFT code, r²SCAN single point with Bader charges (12 atoms, 480 k-points): 15 s on 16 vCPUs (AMD EPYC)."]}}